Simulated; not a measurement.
{"formula": "C10H8BrS8", "space_group": "C2/c", "property": "relaxed structure and formation energy", "method": {"name": "r²SCAN+rVV10", "program": "dft", "known_error": "On molecular and organic crystals with hydrogen in our tests, none with a Hubbard U, it put 14 formation energies 0.1 eV per atom below their measured enthalpies, and made volumes 5% too small, on average. Its competing phases and elements may have used any of our builds. Put on one zero, their energies agreed within 0.13 meV per atom in nine of ten, but about one magnetic run in fifty ended in another state."}, "notes": ["The hull is built from a list of measured and predicted phases of these elements, in the same method. Most of those were relaxed by a learned potential and then loosely by DFT, which in a few left the potential's cell as it was.", "The formation energy leaves out zero-point energy, which matters with so much hydrogen.", "The cohesive energy is relative to free atoms, and not to free molecules.", "An organic compound can lie far above the hull and still keep, since its bonds change only over high barriers.", "The groups are judged by their atoms' distances, and leave out bonds to metals.", "A label such as C1 counts that element's sites, in the structure's order.", "The formation energy is relative to graphite, H₂ molecules, orthorhombic S₈ and solid Br₂.", "Our list of phases has no other structure of this formula, so none was compared."], "caution": "Some of these results are doubtful; see the notes after them.", "values": {"formation_energy_eV_per_atom": 0.089, "energy_above_hull_meV_per_atom": 196, "cohesive_energy_eV_per_atom": 4.42, "band_gap_eV": 0.0, "states_at_fermi_level_per_eV_per_atom": 0.06, "unenhanced_sommerfeld_coefficient_mJ_per_K2_per_mol_of_atoms": 0.15, "density_g_per_cm3": 2.06, "volume_Å3_per_atom": 13.87, "magnetic_order": "none", "covalent_groups_of_non_metals_per_formula_unit": {"C10H8S8": 1}, "dimensions_of_bonding": 0, "is_polar": false, "nearest_neighbours_Å": {"C–H": 1.09, "C–C": 1.37, "C–S": 1.72, "H–Br": 2.66}, "neighbours": {"C1, C2 and C3": "1 C at 1.37 to 1.38 Å and 2 S at 1.72 to 1.74 Å", "C4 and C5": "2 H at 1.09 Å (108 to 110° apart), 1 C at 1.51 Å and 1 S at 1.82 Å (C–C–S 114 to 115°)", "H1, H2, H3 and H4": "1 C at 1.09 Å", "S1, S2, S3 and S4": "2 C at 1.72 to 1.82 Å (95 to 104° apart)", "Br": "2 H at 2.66 Å (107° apart)"}, "lowest_mixture_of_other_formulas": [{"formula": "C", "share_of_atoms": 0.324}, {"formula": "S", "share_of_atoms": 0.259}, {"formula": "CH4", "space_group": "I-43m", "share_of_atoms": 0.232, "formation_energy_eV_per_atom": -0.258, "structure_is_from": "the Materials Project"}, {"formula": "H3SBr", "space_group": "R3m", "share_of_atoms": 0.185, "formation_energy_eV_per_atom": -0.253, "structure_is_from": "OQMD"}], "energy_above_that_mixture_meV_per_atom": 196}, "structure": {"cell": {"a": 12.638, "b": 10.894, "c": 11.128, "beta": 102.19}, "sites": [["C", "8f", 0.0338, 0.0026, 0.0574], ["C", "8f", 0.1551, 0.0735, 0.2594], ["C", "8f", 0.1591, 0.052, 0.7635], ["C", "8f", 0.1632, 0.4257, 0.5649], ["C", "8f", 0.1928, 0.4556, 0.0105], ["H", "8f", 0.1142, 0.3722, 0.4901], ["H", "8f", 0.1191, 0.4031, 0.975], ["H", "8f", 0.1176, 0.4426, 0.6366], ["H", "8f", 0.2335, 0.4719, 0.9349], ["S", "8f", 0.0761, 0.1399, 0.1285], ["S", "8f", 0.0845, 0.1285, 0.6361], ["S", "8f", 0.2214, 0.1714, 0.3731], ["S", "8f", 0.2248, 0.1481, 0.8791], ["Br", "4e", 0, 0.4126, 0.25]], "relaxed_in": "r²SCAN+rVV10", "before_relaxation": {"source": "a measured one from the Crystallography Open Database", "space_group": "C2/c", "cell": {"a": 12.867, "b": 11.036, "c": 11.27, "beta": 103.66}, "sites": [["C", "8f", 0.0338, 0.0024, 0.0579], ["C", "8f", 0.154, 0.0705, 0.2605], ["C", "8f", 0.1578, 0.0521, 0.764], ["C", "8f", 0.1633, 0.4296, 0.5658], ["C", "8f", 0.1897, 0.4526, 0.0131], ["H", "8f", 0.1118, 0.3846, 0.5017], ["H", "8f", 0.1221, 0.4091, 0.9787], ["H", "8f", 0.1277, 0.4471, 0.6327], ["H", "8f", 0.2236, 0.4707, 0.9448], ["S", "8f", 0.0757, 0.1368, 0.13], ["S", "8f", 0.0838, 0.1274, 0.636], ["S", "8f", 0.2217, 0.1662, 0.3756], ["S", "8f", 0.2225, 0.1477, 0.8809], ["Br", "4e", 0, 0.4072, 0.25]]}}, "measured": ["Measured at 173 K: a = 12.867 Å, b = 11.036 Å, c = 11.270 Å and β = 103.66° (Brooks et al., Dalton transactions, 2013; COD 7022629). The relaxed volume is 3.7% smaller. In the measured cell, the relaxed fractional coordinates put every atom but H within 0.07 Å of its measured place, and every H within 0.20 Å. A measured place of H is often rough, above all where it was found with X-rays, which hardly see H and put it too near the atom that it is bonded to."], "notes_on_the_results": {"notes": ["DFT reaches this structure both by itself and after a learned potential has taken the relaxation's first steps. No distortion of lower symmetry was looked for, except any that an order of spins or orbitals brings, so the crystal may be unstable against one.", "The states at the Fermi level are averaged over about 0.1 eV. Its bands overlap so little that this average may be what gives it most of them, so they and the Sommerfeld coefficient are only rough.", "The strongest bonds, judged by their lengths, form separate C₁₀H₈S₈ groups and single Br atoms, and the shortest contact between those is H–Br at 2.66 Å. Between atoms other than H it is S–S at 3.25 Å.", "No moments survive from a start with parallel spins.", "It has no gap, as the valence and conduction bands overlap, by at least 0.08 eV.", "Its bands, in r²SCAN+rVV10, touch or overlap only slightly, and that functional can close a real gap."]}, "run_times": {"relaxation_and_ground_state": ["The learned potential PET-MAD, first guess at the structure, which DFT may not use (54 atoms): 34 s on 4 vCPUs (AMD EPYC).", "r²SCAN+rVV10 single point, 4 runs (54 atoms): from 8 s (50 k-points, light settings) to 15 s (50 k-points, spin-polarised, light settings) on 16 vCPUs (AMD EPYC), summing to 51 s.", "r²SCAN+rVV10 relaxation, 5 runs (54 atoms): from 15 s (16 k-points, 5 steps) to 59 s (48 k-points, 13 steps) on 16 vCPUs (AMD EPYC), summing to 2.7 min.", "r²SCAN+rVV10 single point with band energies, 3 runs (54 atoms, 75 k-points): from 16 s (bands at 43 k-points) to 28 s (bands at 104 k-points) on 16 vCPUs (AMD EPYC), summing to 64 s.", "Together these used 76 vCPU-minutes."]}}